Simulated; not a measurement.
{"formula": "Cu6CoO8", "space_group": "Fm-3m", "property": "relaxed structure and formation energy", "method": {"name": "r²SCAN+U (U = 2.3 eV on Co)", "program": "dft", "known_error": "On oxides and halides with a U in our tests, it missed measured formation enthalpies by 0.03 eV per atom and volumes by 1% on average. Its competing phases and elements may have used any of our builds. Put on one zero, their energies agreed within 0.13 meV per atom in nine of ten, but about one magnetic run in fifty ended in another state."}, "notes": ["A learned potential took the relaxation's first steps, and DFT finished it. No distortion of lower symmetry was looked for, except any that an order of spins or orbitals brings, so the crystal may be unstable against one.", "The hull is built from a list of measured and predicted phases of these elements, in the same method. Most of those were relaxed by a learned potential and then loosely by DFT, which in a few left the potential's cell as it was.", "The energies of the metals with a U, and of O₂, F₂ and Cl₂, each have a shift that is fitted to measured formation enthalpies.", "The formation energy is relative to fcc Cu, Co's fitted energy and O₂'s fitted energy.", "Our list of phases has no other structure of this formula, so none was compared.", "r²SCAN binds monovalent Cu in oxides too weakly against divalent Cu and the metal, by about 0.1 eV for each Cu atom in our test against measurement. So it makes Cu₂O unstable against CuO and Cu, though the real one is stable.", "r²SCAN+U can choose the wrong magnetic order, or give one to a crystal that really has none."], "caution": "Some of these results are doubtful; see the notes after them.", "values": {"formation_energy_eV_per_atom": -0.853, "energy_above_hull_meV_per_atom": 35, "band_gap_eV": 0.0, "states_at_fermi_level_per_eV_per_atom": 0.2, "unenhanced_sommerfeld_coefficient_mJ_per_K2_per_mol_of_atoms": 0.48, "density_g_per_cm3": 5.18, "volume_Å3_per_atom": 12.14, "magnetic_order": "antiferromagnetic", "kind_of_order_is_decided_in_this_method": false, "net_moment_μB_per_formula_unit": 0.0, "dimensions_of_bonding": 3, "is_polar": false, "nearest_neighbours_Å": {"Cu–O": 1.88, "Co–O": 2.2}, "neighbours": {"Cu": "4 O at 1.88 Å [CuO₄ square, angles 85 to 95°]", "Co": "8 O at 2.20 Å [CoO₈ cube]", "O": "3 Cu at 1.88 Å and 1 Co at 2.20 Å"}, "shortest_distances_of_other_pairs_Å": {"Cu–Cu": 3.18, "Cu–Co": 3.18}, "lowest_mixture_of_other_formulas": [{"formula": "CuO", "space_group": "C2/c", "share_of_atoms": 0.533, "formation_energy_eV_per_atom": -0.845, "structure_is_from": "the Materials Project"}, {"formula": "Cu3O4", "space_group": "P2_1/c", "share_of_atoms": 0.311, "formation_energy_eV_per_atom": -0.753, "structure_is_by_analogy": true}, {"formula": "Co3O4", "space_group": "Fd-3m", "share_of_atoms": 0.156, "formation_energy_eV_per_atom": -1.309, "structure_is_from": "the Materials Project"}], "energy_above_that_mixture_meV_per_atom": 35}, "structure": {"cell": {"a": 8.998}, "sites": [["Cu", "24d", 0, 0.25, 0.25], ["Co", "4a", 0, 0, 0], ["O", "32f", 0.141, 0.141, 0.141]], "relaxed_in": "r²SCAN+U (U = 2.3 eV on Co)", "before_relaxation": {"source": "a calculated one, made by putting other elements into a structure from the Materials Project or the Crystallography Open Database and relaxing it with the learned potential PET-OMat", "space_group": "Fm-3m", "cell": {"a": 9.103}, "sites": [["Cu", "24d", 0, 0.25, 0.25], ["Co", "4a", 0, 0, 0], ["O", "32f", 0.1409, 0.1409, 0.1409]]}}, "notes_on_the_results": {"notes": ["One compound that might be among its lowest competing phases, Cu₅Co₁₉O₃₂ (structure by analogy, space group R3m, with 56 atoms in its primitive cell), went uncalculated, so the energy above the hull may be too low.", "The states at the Fermi level are averaged over about 0.1 eV. Its bands overlap so little that this average may be what gives it most of them, so they and the Sommerfeld coefficient are only rough.", "Through its 4 O, Cu shares edges with 2 Co, and corners with 8 Cu (Cu–O–Cu 116°). Through its 8 O, Co shares edges with 12 Cu.", "The magnetic order is undecided, since the orders that were compared may have ended in different structures or states.", "In its magnetic order, a distortion strains the crystal by up to 0.4% and shifts atoms by up to 0.04 Å, which is averaged out in the structure that is given. Before that averaging, Co has 8 O at 2.18 to 2.21 Å.", "Occupations of the d shells' natural orbitals, out of 1 for each spin, with U = 2.3 eV on Co: Co, majority 1.00 × 2, 0.99, 0.98 × 2 and minority 1.00 × 2, 0.10 × 3.", "The electrons with a U may settle in several states, and this is the lowest that a search found in this cell.", "It has no gap, as the valence and conduction bands overlap, by at least 0.04 eV.", "The crystal comes out as a metal with its U, which suits insulators: a U favours moments, and an order of charges or orbitals that would open a gap can be missed."]}, "run_times": {"relaxation_and_ground_state": ["r²SCAN+U single point, 17 runs (spin-polarised): from 12 s (15 atoms, 5×5×5 k-mesh, light settings) to 41 s (30 atoms, 18 k-points, light settings) on 4 vCPUs (AMD EPYC), summing to 6.4 min.", "r²SCAN+U single point, 6 runs (spin-polarised): from 13 s (15 atoms, 5×5×5 k-mesh, light settings) to 2.4 min (30 atoms, 256 k-points) on 16 vCPUs (AMD EPYC), summing to 4.6 min.", "r²SCAN+U search for the lowest filling of the orbitals, 3 runs (spin-polarised, light settings): from 14 s (15 atoms, 16 k-points) to 65 s (30 atoms, 9 k-points) on 4 vCPUs (AMD EPYC), summing to 1.8 min.", "r²SCAN+U relaxation, 4 runs (spin-polarised): from 12 s (15 atoms, 6×6×6 k-mesh, 4 steps) to 71 s (30 atoms, 108 k-points, 6 steps) on 16 vCPUs (AMD EPYC), summing to 2.7 min.", "r²SCAN+U single point, 2 runs (15 atoms, 6×6×6 k-mesh, light settings): 14 s and 42 s (spin-polarised) on 4 vCPUs (AMD EPYC).", "r²SCAN+U single point, 6 runs (spin-polarised, light settings): from 22 s (15 atoms, 5×5×5 k-mesh) to 3.3 min (15 atoms, 6×6×6 k-mesh) on 16 vCPUs (AMD EPYC), summing to 11 min.", "r²SCAN+U single point with band energies, 3 runs (30 atoms, 256 k-points, spin-polarised): from 2.7 min (bands at 25 k-points) to 4.2 min (bands at 183 k-points) on 16 vCPUs (AMD EPYC), summing to 9.8 min.", "Together these used 8.2 vCPU-hours."]}}